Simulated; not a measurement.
{"formula": "Mg3MnPd4", "space_group": "P4/mmm", "property": "altermagnetism and spin splitting", "method": {"name": "r²SCAN", "program": "dft", "known_error": "Its classing of a given order agreed with a second analysis for all 137 antiferromagnets in our tests, so it is as sure as the calculated order and structure."}, "notes": ["In the calculated order, spins are opposed in half of the Mn–Mn pairs at 4.28 Å and in all at 6.05 Å. The real crystal's pattern can be another.", "The remaining notes are on the crystal's structure and ground state.", "r²SCAN can give a metal moments that are too large, or that the real one lacks, and can choose the wrong order."], "structure": {"cell": {"a": 4.279, "c": 6.772}, "sites": [["Mg", "1a", 0, 0, 0], ["Mg", "1b", 0, 0, 0.5], ["Mg", "1c", 0.5, 0.5, 0], ["Mn", "1d", 0.5, 0.5, 0.5], ["Pd", "4i", 0, 0.5, 0.2535]], "relaxed_in": "r²SCAN", "starting_structure": "a calculated one from the Alexandria database"}, "values": {"is_altermagnet": false, "largest_spin_moment_within_a_sphere_μB": 4.21}, "ground_state": {"method": "r²SCAN", "program": "dft", "energy_above_hull_meV_per_atom": 17, "magnetic_order": "antiferromagnetic"}, "notes_on_the_results": {"notes": ["It isn't an altermagnet, since a translation takes one spin's atoms to the other's, which makes the two spins' bands the same at every k-point. None of the orders that were searched is one."]}}